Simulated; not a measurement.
{"formula": "InN", "space_group": "P6_3mc", "property": "a dopant's or impurity's charge states, levels and formation energy", "of": {"defect": "Ti on In's site"}, "series": ["Guests on In's site in InN (P6_3mc)", "Ti on In's site in different crystals"], "results": {"r²SCAN": {"method": {"name": "r²SCAN supercell at one k-point, searched from several starting structures in PBEsol, corrected for its size, and set against HSE06's band edges, with the energies of the states that are stable or nearly so from a larger supercell of 140 atoms at four k-points", "program": "VASP 6.6.1 for the supercells and the alignment of the band edges, and our DFT code for the host's permittivities, gap in HSE06 and competing phases, with our own scripts for the search, the relaxations and the size correction", "known_error": "As it's run here, against 45 measured levels of 3d metals on a site (19 in Si or Ge), this method was 0.21 eV off on average, or 17% of the gap (101% at worst), and mostly too high, where guessing mid-gap is 24% off. Any that it didn't find in the gap (8) count as at its edge. That missed our pass mark, since it often mistook the change from one guest to another. As it's run here, 30 levels of 3d metals were 0.19 eV from measured ones on average, or 22% of their mean depth, and mostly too high. Any that it didn't find in the gap (1) count as at its edge. For impurities of all sorts it missed our pass mark in Ge, since it lacked over a fifth of the levels and it often mistook the change from one guest to another: 29 levels were 24% of the gap off on average, and mostly too high. The tests of the method as it's run here weren't blind: the calculation, and our rules for which values count, were refined after results on those cases had been seen, though nothing was fitted to them. With earlier builds and no larger supercell, a blind test passed our mark on 28 levels of Ti to Cu, nearly all in tetrahedral semiconductors, whose depths were 0.18 eV from measured ones on average (21% of the mean depth), though both in gaps of over 3.5 eV were 0.8 eV too high. Formation energies were checked only for 8 interstitial 3d metals in Si, and were 0.43 eV (16%) from measured ones on average, and mostly too low.", "formation_energies": "They are VASP's, all lowered by 0.05 eV, which is our DFT code's difference from it on single points at a charge of +1, each with its own elements. That is because VASP's PAW files here are lighter."}, "values": {"host_band_gap_in_HSE06_eV": 0.68, "stable_charges": [1, 0], "further_charges_may_be_stable": true, "transition_levels": [{"charges": "+1/0", "rests_on": "a hydrogen-like model with r²SCAN's band mass", "above_valence_band_eV": 0.67, "below_conduction_band_eV": 0.01, "kind": "shallow donor"}], "formation_energy_with_fermi_level_at_valence_band_top_eV": {"+1": -1.17, "0": -0.5}, "formation_energy_with_fermi_level_in_mid_gap_eV": -0.83, "growth_for_these_energies": {"chemical_potentials_from_elements_at_0_K_eV": {"Ti": -3.77, "In": 0.0}, "in_equilibrium_with": ["elemental In", "solid Ti₈N₉ from our own calculations"]}}, "bader_charges": {"method": "Bader's partition of r²SCAN's density in our DFT code, on VASP's structures and spins, in units of e. They are usually much smaller than formal charges.", "by_the_cell's_charge": {"+1": {"guest": 2.06, "atom_that_it_replaces": 1.55, "nearest_neighbours": [{"element": "N", "count": 4, "mean_charge": -1.57, "in_the_perfect_crystal": -1.55}]}}}, "second_code": {"method": "Our DFT code repeated the stable states in r²SCAN as single points on VASP's structures and spins, with its own PAW files and its own energies of the elements. It then searched each for a lower electronic state, with the spin free and the atoms held. The structures, the band edges, any change in a larger supercell and any hydrogen-like estimate are taken from the first calculation, so those aren't checked.", "formation_energy_from_the_elements_in_mid_gap": {"VASP_eV": -4.55, "dft_eV": -4.6, "difference_as_percent": -1.1}, "search_by_charge": {"+1": "It found no state more than 0.05 eV lower."}}}, "HSE06": {"method": {"name": "HSE06 supercell at one k-point, with the atoms relaxed from where r²SCAN left them after a search in PBEsol, and corrected for its size, with r²SCAN's changes of energy in a larger supercell of 140 atoms at four k-points", "program": "Our DFT code, after the semilocal runs in VASP 6.6.1, with our own scripts for the search, the relaxations and the size correction", "known_error": "As it's run here, against 45 measured levels of 3d metals on a site (19 in Si or Ge), this method was 0.18 eV off on average, or 16% of the gap (101% at worst), where guessing mid-gap is 24% off. Any that it didn't find in the gap (7) count as at its edge. That missed our pass mark, since it often mistook the change from one guest to another. As it's run here, 30 levels of 3d metals were 0.18 eV from measured ones on average, or 21% of their mean depth. Any that it didn't find in the gap (5) count as at its edge. For impurities of all sorts it missed our pass mark in Ge, since it lacked over a fifth of the levels and it often mistook the change from one guest to another: 30 levels were 24% of the gap off on average, and mostly too high. The tests of the method as it's run here weren't blind: the calculation, and our rules for which values count, were refined after results on those cases had been seen, though nothing was fitted to them."}, "values": {"host_band_gap_eV": 0.68, "stable_charges": [1, 0], "further_charges_may_be_stable": true, "transition_levels": [{"charges": "+1/0", "rests_on": "a hydrogen-like model with r²SCAN's band mass", "above_valence_band_eV": 0.68, "below_conduction_band_eV": 0.0, "kind": "shallow donor"}]}}, "DD-RSH-CAM": {"method": {"name": "DD-RSH-CAM supercell at one k-point, with the atoms relaxed from where r²SCAN left them after a search in PBEsol, and corrected for its size, with r²SCAN's changes of energy in a larger supercell of 140 atoms at four k-points", "program": "Our DFT code, after the semilocal runs in VASP 6.6.1, with our own scripts for the search, the relaxations and the size correction", "known_error": "As it's run here, against 42 measured levels of 3d metals on a site (19 in Si or Ge), this method was 0.23 eV off on average, or 19% of the gap (89% at worst), where guessing mid-gap is 24% off. Any that it didn't find in the gap (7) count as at its edge. That missed our pass mark, since it often mistook the change from one guest to another. It gave no value for 3 more. As it's run here, 27 levels of 3d metals were 0.44 eV from measured ones on average, or 51% of their mean depth. We count that as a miss. Any that it didn't find in the gap (7) count as at its edge. It gave no value for 3 more, which may be the harder ones. For impurities of all sorts it missed our pass mark in Ge, since it lacked over a fifth of the levels and it often mistook the change from one guest to another: 30 levels were 23% of the gap off on average, and mostly too high. The tests of the method as it's run here weren't blind: the calculation, and our rules for which values count, were refined after results on those cases had been seen, though nothing was fitted to them."}, "values": {"host_band_gap_eV": 0.68, "stable_charges": [1, 0], "further_charges_may_be_stable": true, "transition_levels": [{"charges": "+1/0", "rests_on": "a hydrogen-like model with r²SCAN's band mass", "above_valence_band_eV": 0.68, "below_conduction_band_eV": 0.0, "kind": "shallow donor"}]}}}, "agreement": "The functionals r²SCAN, HSE06 and DD-RSH-CAM agree that this defect can turn positive (a donor level), and that it is stable at a charge of +1 and 0. A level counts here however deep it is, and needn't dope the crystal. Further charges may be stable in each. The one level that can be compared is (+1/0): r²SCAN, HSE06 and DD-RSH-CAM make it shallow by the same hydrogen-like model, and differ by 1% of the gap. These results aren't independent: the hybrids start from r²SCAN's structures and spins, or from each other's, and try no other charge, and r²SCAN takes HSE06's band edges.", "formation_energy_from_the_elements_in_mid_gap": {"about": "The guest comes from its element at 0 K, and any atom that it replaces returns to its own, so no compound limits their chemical potentials. The Fermi level is in the middle of HSE06's gap, and each method has its own lowest charge there. The elements have r²SCAN's structures and magnetic orders in each method, but for weak moments and moves worth under 0.05 eV, and any change that r²SCAN found in a larger supercell is added in each. Unless it's noted otherwise, the r²SCAN and rev-vdW-DF2 values are VASP's, shifted by our DFT code's difference from it on single points in r²SCAN. The HSE06 value comes from the same code and supercells as its levels, with no dispersion forces. The rev-vdW-DF2 value comes from single points in VASP on r²SCAN's structures and spins, at each charge within 0.5 eV of the lowest in r²SCAN. HSE06's and rev-vdW-DF2's formation energies haven't been checked against measurements. HSE06's value rests on elemental Ti, and a hybrid is poorly suited to a metal with partly filled d bands.", "r²SCAN": {"program": "VASP, shifted towards our DFT code", "charge": 1, "energy_eV": -4.6}, "HSE06": {"program": "our DFT code", "charge": 1, "energy_eV": -4.7, "by_charge_with_fermi_level_at_valence_band_top_eV": {"+1": -5.04}}, "rev-vdW-DF2": {"program": "VASP, shifted towards our DFT code", "charge": 1, "energy_eV": -4.55}, "agreement": {"on_the_sign": "they agree", "spread_eV": 0.15, "spread_as_percent_of_the_mean_size": 3}}, "explaining_quantities": {"about": "These are for the first supercell, and the charges that came out stable, except those whose energy is only an estimate. Each functional relaxes from the last one's structure, and stops once it's predicted to gain under 8 meV more (16 in r²SCAN, after its first step), so distances may be a few hundredths of an Å off its own minimum, or still the last one's. One k-point can split bonds that should be equal, by as much as 6% for a soft centre in a narrow gap, and so a splitting of that size doesn't show a real distortion. A guest's move off its site may be false too. Orbitals are Kohn–Sham ones at the supercell's one k-point, which misses the band edges, and count from that functional's own valence-band top with no correction for the cell's charge, so they aren't transition levels. The nearest atoms needn't all be bonded.", "host_band_edges_on_r²SCAN's_structure_with_the_mean_potentials_aligned": {"r²SCAN": {"valence_band_top_eV": 0.0, "conduction_band_bottom_eV": 0.08}, "HSE06": {"valence_band_top_eV": -0.49, "conduction_band_bottom_eV": 0.19}}, "host_static_permittivity_in_HSE06_principal_values": [12.0, 12.0, 13.5], "r²SCAN": {"moments_and_shares": "within VASP's atomic spheres", "nearest_atoms_of_the_replaced_atom_Å": {"N": [2.16, 2.16, 2.16, 2.17]}, "by_charge": {"+1": {"nearest_atoms_Å": {"N": [1.95, 1.97, 1.97, 1.97]}, "guest_off_its_site_Å": 0.01, "largest_move_of_a_host_atom_Å": 0.22, "the_cell's_moment_μB": 0, "highest_filled_orbital": {"eV": -0.19, "percent_on_the_guest": 0}, "lowest_empty_orbital": {"eV": 1.29, "percent_on_the_guest": 3}}}}, "HSE06": {"moments_and_shares": "Hirshfeld's and Voronoi's, in our DFT code", "nearest_atoms_of_the_replaced_atom_Å": {"N": [2.16, 2.16, 2.16, 2.17]}, "by_charge": {"+1": {"no_atom_moved_in_this_functional": true, "nearest_atoms_Å": {"N": [1.95, 1.97, 1.97, 1.97]}, "guest_off_its_site_Å": 0.01, "largest_move_of_a_host_atom_Å": 0.22, "the_cell's_moment_μB": 0, "highest_filled_orbital": {"eV": -0.24, "percent_on_the_guest": 0}, "lowest_empty_orbital": {"eV": 1.91, "percent_on_the_guest": 2}}}}, "DD-RSH-CAM": {"moments_and_shares": "Hirshfeld's and Voronoi's, in our DFT code", "nearest_atoms_of_the_replaced_atom_Å": {"N": [2.16, 2.16, 2.16, 2.17]}, "by_charge": {"+1": {"nearest_atoms_Å": {"N": [1.94, 1.96, 1.96, 1.96]}, "guest_off_its_site_Å": 0.01, "largest_move_of_a_host_atom_Å": 0.22, "the_cell's_moment_μB": 0, "highest_filled_orbital": {"eV": -0.25, "percent_on_the_guest": 0}, "lowest_empty_orbital": {"eV": 2.08, "percent_on_the_guest": 2}}}}}, "structure": {"host": {"relaxed_in": "r²SCAN", "relaxed_by": "our DFT code", "cell": {"a": 3.547, "c": 5.722}, "sites": [["In", "2b", "1/3", "2/3", 0], ["N", "2b", "1/3", "2/3", 0.3794]], "starting_structure": "a measured one from the Crystallography Open Database"}, "defect_in_r²SCAN": {"supercell_vectors_Å": [[10.642, 0.0, 0.0], [5.321, 9.217, 0.0], [0.0, 0.0, 11.444]], "the_16_nearest_atoms_from_the_guest_by_charge_Å": {"+1": [["N", 0.0, 0.0, 1.95], ["N", 0.01, 1.87, -0.62], ["N", 1.63, -0.92, -0.62], ["N", -1.62, -0.94, -0.62], ["In", 1.77, -1.02, 2.82], ["In", 0.0, 2.04, 2.83], ["In", 0.0, 2.02, -2.85], ["In", -1.78, -1.03, 2.83], ["In", 1.75, -1.02, -2.85], ["In", -1.76, -1.02, -2.85], ["In", -3.54, 0.02, 0.0], ["In", -1.75, -3.07, 0.0], ["In", -1.77, 3.06, 0.0], ["In", 1.77, -3.07, 0.0], ["In", 1.79, 3.06, 0.0], ["In", 3.54, 0.02, 0.0]]}}}, "notes": {"on all the methods": ["Charges from +1 to −1 were calculated, in a supercell of 72 atoms whose images lie 10.6 Å apart. There, at one mean-value k-point, away from Γ, VASP relaxed 14 defect structures with PBEsol, and then, with r²SCAN, the best at each charge that the defect held. A relaxation stops, often at its first step in the second functional, once it is predicted to gain under 4 meV more in the first or 8 meV in the second (16 after its first step), and that gain is counted. One that runs out of steps may have up to 50 meV left. The size correction (after Kumagai and Oba) uses a static permittivity of 12.0 to 13.5 by axis, from our DFT code's perturbation theory with HSE06. That permittivity may not be converged. Of the structures in PBEsol, 4 began from random distortions, at a charge of +1. Where PBEsol left other forms near the best there, the lowest few were relaxed in r²SCAN too. That stage found no clearly lower state that is counted.", "With so narrow a gap in r²SCAN the bands are far from parabolic, so the band mass is rough, and so is a shallow level's depth.", "Only the nearest neighbours are listed, so longer bonds may be left out.", "Every value leaves out spin–orbit coupling.", "The host was relaxed with its symmetry kept. On a coarser k-mesh that both codes took, VASP's gap with the supercell's PAW files differs from our DFT code's in HSE06 by −0.010 eV (−1.4%), and in DD-RSH-CAM by +0.002 eV (+0.3%).", "DD-RSH-CAM's share of exact exchange comes from the electronic permittivity in HSE06, since r²SCAN nearly closes the gap, and wasn't made self-consistent. Fitted to the screening in the random-phase approximation on r²SCAN's bands, its inverse range is 1.35 Å⁻¹.", "The search can still miss a lower structure. In 91 settled defects of a random sample, twelve further random starting structures at each charge that they held lowered the least energy at some Fermi level by over 0.1 eV in 11, in r²SCAN's first supercell. The median of those falls was 0.4 eV (17% of the gap), and the largest 1.9 eV. Counting unstable charges too, 27 of 424 states fell by over 0.1 eV. This record's values include no such further random structures.", "To scale any error here, 0.1 eV is 15% of this crystal's gap in HSE06. The tests and other runs of ours that the methods' notes cite mostly used earlier builds of the programs."], "on r²SCAN": ["Its formation energy is below zero at every Fermi level, so either the crystal takes up this defect in bulk, or a competing phase that would limit it isn't listed.", "Aligned by the mean electrostatic potential, HSE06's valence-band top lies 0.49 eV below r²SCAN's, and its conduction-band bottom 0.11 eV above r²SCAN's, whose gap is 0.08 eV with the supercell's settings. Unless it is said below, a deep level stays put while those edges move, so its depth changes by that edge's shift.", "With r²SCAN, VASP also relaxed the states that are stable or nearly so in a larger supercell, of 140 atoms whose images lie 13.6 Å apart, and corrected them likewise. That changed their energies by −0.02 eV at +1. In that cell they and the perfect crystal were last relaxed with four k-points in place of one, which by itself changed their energies by up to 0.01 eV. The results include those changes, while the structures are the first cell's. Any other charge takes the change of the nearest one that was repeated. Counting from the valence-band top, the first cell alone gave (+1/0) shallow, under 0.01 eV from the conduction-band bottom by a hydrogen-like model.", "The level (+1/0) is shallow: no deeper state of its electron was found by a search that began in PBEsol, and a hydrogen-like model with a calculated band mass of 0.062 free-electron masses binds it by under 0.01 eV.", "At a charge of +1, it has 4 N at 1.97 Å, where In had 4 N at 2.16 Å.", "By these energies the crystal can't form from N₂ at 1000 K and 1 bar (−1.03 eV for N), so the growth that needs the least of that gas is taken, whether or not it is the best.", "Where Ti has a partly filled d or f shell, its levels are less sure, since r²SCAN misplaces such a shell. At a charge of −1 the extra electrons spread widely from each of the search's usual starting structures that settled in PBEsol, whose conduction band lies too low. So four distorted starting structures were relaxed again at a k-point where that band lies 1.12 eV higher. None gave a settled structure with those electrons localised in the gap. A DX centre isn't ruled out.", "The chemical potentials rest on energies at 0 K in r²SCAN, by our DFT code, of the elements, the host and any competing phases, each relaxed within its symmetry and searched for lower magnetic states in small cells. Those phases were picked from lists of known and predicted crystals by earlier calculations and learned potentials' estimates, so one may have been missed. Unmeasured cells that seem to be only the host with a little of the guest weren't counted.", "The potentials depend on a compound of which our lists have no measured structure. If it isn't really so stable, the defect would usually cost less."], "on HSE06": ["Our DFT code then relaxed the perfect cell and two of the defect's structures in HSE06, on the same lattice. The perfect cell's atoms hardly moved. The valence-band top and the gap of 0.68 eV are HSE06's by our DFT code for the crystal's own cell, whose atoms were relaxed likewise, but on a k-mesh and with its symmetry kept. That hardly changed the gap.", "At each structure's end our DFT code searched for a lower electronic state, with the net spin free. The atoms were held in that search, so it can miss a state that is lower only once they have moved. For the states that count it found none more than 0.03 eV lower.", "With r²SCAN, VASP also relaxed the states that are stable or nearly so in a larger supercell, of 140 atoms whose images lie 13.6 Å apart, and corrected them likewise. That changed their energies by −0.02 eV at +1. In that cell they and the perfect crystal were last relaxed with four k-points in place of one, which by itself changed their energies by up to 0.01 eV. HSE06 wasn't run in that cell, and its energies at those charges are given the same changes. Any other charge takes the change of the nearest one that was repeated.", "As the Fermi level rises through the gap, the defect's charge goes from +1 to 0. (+1/0) is shallow: no deeper state of its electron was found, and a hydrogen-like model with a calculated band mass of 0.062 free-electron masses binds it by under 0.01 eV. No negative state was found to be stable in the gap.", "Counting from the valence-band top, the study from r²SCAN's energies, in the same gap, has (+1/0) shallow, under 0.01 eV from the conduction-band bottom by a hydrogen-like model.", "At a charge of +1, it has 4 N at 1.97 Å, where In had 4 N at 2.16 Å.", "In HSE06 some of the charge is in a band at a charge of 0, so that state is left out.", "The defect's own relaxation in HSE06 gained 0.00 eV at +1.", "Where Ti has a partly filled d or f shell, its levels are less sure, since its starting structures and spins come from semilocal functionals, and a hybrid too can misplace such a shell. At a charge of −1 the extra electrons spread widely from each of the search's usual starting structures that settled in PBEsol, whose conduction band lies too low. So four distorted starting structures were relaxed again at a k-point where that band lies 1.12 eV higher. None gave a settled structure with those electrons localised in the gap. A DX centre isn't ruled out.", "These further numbers aren't settled. A state at a charge of 0 isn't counted, since some of the charge is in a band. If it is counted, then by HSE06's own states, at +1 and 0, (+1/0) lies 1.01 eV inside the conduction band. The energy of so spread an electron depends on the cell. At its one k-point, the perfect crystal's lowest empty level lies 1.30 eV above the conduction-band bottom, and the electron gains up to 0.12 eV by exchange with itself.", "A shallow level's depth isn't the hybrid's own, since the model takes the mass and permittivity that the study in r²SCAN used."], "on DD-RSH-CAM": ["Our DFT code then relaxed the perfect cell and two of the defect's structures in DD-RSH-CAM, on the same lattice. The perfect cell's atoms hardly moved. The valence-band top and the gap of 0.68 eV are DD-RSH-CAM's by our DFT code for the crystal's own cell, whose atoms were relaxed likewise, but on a k-mesh and with its symmetry kept. That hardly changed the gap. DD-RSH-CAM's share of exact exchange falls from 100% at short range to 14% at long range, which is the inverse of the crystal's electronic permittivity, and is half way between at 0.4 Å.", "At each structure's end our DFT code searched for a lower electronic state, with the net spin free. The atoms were held in that search, so it can miss a state that is lower only once they have moved. For the states that count it found none more than 0.03 eV lower.", "With r²SCAN, VASP also relaxed the states that are stable or nearly so in a larger supercell, of 140 atoms whose images lie 13.6 Å apart, and corrected them likewise. That changed their energies by −0.02 eV at +1. In that cell they and the perfect crystal were last relaxed with four k-points in place of one, which by itself changed their energies by up to 0.01 eV. DD-RSH-CAM wasn't run in that cell, and its energies at those charges are given the same changes. Any other charge takes the change of the nearest one that was repeated.", "As the Fermi level rises through the gap, the defect's charge goes from +1 to 0. (+1/0) is shallow: no deeper state of its electron was found, and a hydrogen-like model with a calculated band mass of 0.062 free-electron masses binds it by under 0.01 eV. No negative state was found to be stable in the gap.", "Counting from the valence-band top, the study from r²SCAN's energies, in HSE06's gap of 0.7 eV, has (+1/0) shallow, under 0.01 eV from the conduction-band bottom by a hydrogen-like model.", "At a charge of +1, it has 4 N at 1.95 Å, where In had 4 N at 2.16 Å.", "In DD-RSH-CAM some of the charge is in a band at a charge of 0, so that state is left out.", "The defect's own relaxation in DD-RSH-CAM gained 0.01 eV at +1.", "Where Ti has a partly filled d or f shell, its levels are less sure, since its starting structures and spins come from semilocal functionals, and a hybrid too can misplace such a shell. At a charge of −1 the extra electrons spread widely from each of the search's usual starting structures that settled in PBEsol, whose conduction band lies too low. So four distorted starting structures were relaxed again at a k-point where that band lies 1.12 eV higher. None gave a settled structure with those electrons localised in the gap. A DX centre isn't ruled out.", "These further numbers aren't settled. A state at a charge of 0 isn't counted, since some of the charge is in a band. If it is counted, then by DD-RSH-CAM's own states, at +1 and 0, (+1/0) lies 1.04 eV inside the conduction band. The energy of so spread an electron depends on the cell. At its one k-point, the perfect crystal's lowest empty level lies 1.47 eV above the conduction-band bottom, and the electron gains up to 0.24 eV by exchange with itself.", "A shallow level's depth isn't the hybrid's own, since the model takes the mass and permittivity that the study in r²SCAN used."]}, "run_times": ["HSE06 single point, with a search for lower states, in our DFT code (72 atoms): 283 s on 8 vCPUs (AMD EPYC).", "HSE06 relaxation, with a search for lower states, in our DFT code, 3 runs (72 atoms): 118 to 613 s each on 8 vCPUs (AMD EPYC).", "HSE06 band edges of the host in our DFT code (4 atoms): 7 s on 16 vCPUs (AMD EPYC).", "HSE06 relaxation of the host's own cell in our DFT code (4 atoms): 11 s on 8 vCPUs (AMD EPYC).", "DD-RSH-CAM single point, with a search for lower states, in our DFT code (72 atoms): 389 s on 8 vCPUs (AMD EPYC).", "DD-RSH-CAM relaxation, with a search for lower states, in our DFT code, 3 runs (72 atoms): 257 to 844 s each on 8 vCPUs (AMD EPYC).", "DD-RSH-CAM band edges of the host in our DFT code, 2 runs (4 atoms): 10 to 19 s each on 16 vCPUs (AMD EPYC, Intel Xeon).", "DD-RSH-CAM relaxation of the host's own cell in our DFT code (4 atoms): 12 s on 8 vCPUs (AMD EPYC).", "HSE06 single point of a reference in our DFT code, 2 runs (1 to 2 atoms): 24 to 49 s each on 8 vCPUs (AMD EPYC, Intel Xeon).", "r²SCAN single point, with a search for lower states, in our DFT code, 2 runs (72 atoms): 39 to 43 s each on 8 vCPUs (AMD EPYC).", "r²SCAN single point of a reference in our DFT code, 2 runs (1 to 2 atoms): 5 to 10 s each on 8 vCPUs (AMD EPYC)."]}